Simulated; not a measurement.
{"property": "capture of carriers at a defect's level", "host": "monoclinic HfO₂", "formula": "HfO2", "space_group": "P2_1/c", "defect": "Al on a site of Hf next to Sn on a site of Hf", "symbol": "Al_Hf–Sn_Hf", "level": "(+1/0)", "method": "Every value is calculated by DFT, and not measured, in our plane-wave PAW DFT code. Each is under its method's name: the screened hybrid HSE06; DD-r²SCAN, which is r²SCAN with a share of 1/ε∞ = 0.22 of unscreened exact exchange; the middle-range hybrid HISS; or plain r²SCAN, whose gap is too narrow. The cell has 144 sites, on r²SCAN's lattice, with one mean-value k-point and smooth cutoffs centred on 510 eV (HSE06 and HISS) and 540 eV (DD-r²SCAN and r²SCAN). Each charge's start came from a search of many sites, shapes and spins in r²SCAN and HSE06, on an earlier build. HSE06 relaxed those starts. To find two states that a downhill path joins, one charge's structure is then given the other charge and relaxed. Each method relaxed both states at those spins, and followed each along the line through the minima, with closed shells kept unpolarised. Lower electronic states were searched for at both minima's structures, and not at the other points. The points take a looser SCF tolerance than the default, which moved a test's energy by under 0.2 meV. Where the carrier leaves its orbital on the defect, the difference of the two curves is extended as a straight line. Levels have Kumagai and Oba's correction (Phys. Rev. B 89, 195205), and count from that method's own band edges. The ions beyond the cell are added, as a second vibration that a point charge displaces, to the relaxation energies, Huang–Rhys factors, light, barriers and cross-sections. Cross-sections follow Alkauskas, Yan and Van de Walle (Phys. Rev. B 90, 075202), on each method's anharmonic curves. All take HSE06's electron–phonon coupling with the bands within 26 meV of the edge, uncorrected for the cell's charge, and a point charge's Sommerfeld factor at HSE06's harmonic mean mass. That analysis is by our own code. There is no spin–orbit coupling, dispersion term, vibrational entropy or narrowing of the gap by vibrations.", "lab_check": {"result": "This kind missed most of the marks that were set before it was compared with measurements. Only its levels passed. The figures are HSE06's, mostly for Si, Ge and GaN, and no gate oxide or silicon nitride was checked.", "levels": "Passed in HSE06 and DD-r²SCAN, and missed in the other two. 55 of 57 were found, and missed by 0.13 eV on average (10% of the gap), and by up to 0.67. DD-r²SCAN's missed by 0.13, HISS's by 0.18 and r²SCAN's by 0.28. Differences within a host missed by 0.14 eV, which is 90% of their mean size, though those over 0.2 eV had the right sign in 93% of pairs. The only three in oxides (Ga₂O₃ and ZnO) were all about 0.4 eV too shallow (34 to 71% of their depth). HSE06's gaps of GaN and AlN are 8% too narrow, and the other hybrids' 5 to 16% too wide. Oxides' gaps may be further off.", "relaxation_energies": "Missed. 20 were too large by 0.17 eV on average (53% of the measured mean), as an offset and not a factor, and the other hybrids' were larger still. In GaN about 0.07 eV of that comes from how the measured ones are defined. Changes within a host were good to 28%, and those over 0.1 eV had the right sign in 96% of pairs. Ten phonon energies were 37% too low, largely as they leave out the ions beyond the cell.", "light": "Missed. All 16 energies were too low, by 0.45 eV on average (17%; DD-r²SCAN's missed by 12% and HISS's by 11%) and by up to 1.3 in ZnO, though changes over 0.2 eV within a host all had the right sign. Ten widths in GaN were within 11% on average, but their order was unreliable.", "cross_sections": "Missed badly. 30 of 44 got a value. The 16 that release under three times their relaxation energy were off by a median factor of 10, and by up to 10⁵. The other 14 were off by a median factor of about 6,000, and by up to 10¹⁰ or more, nearly all too low, as were all 7 at attractive centres.", "barriers": "Missed. The cross-sections' own had a value for only 11, which missed by 0.02 eV on average, or as much as their size. Of the 16 classical barriers on the curves, 8 were under 0.1 eV, and the rest were 0.12 to 2.3 eV. So a high barrier or a small cross-section here doesn't show that the real capture is slow."}, "known_error": "A random sample, of 69 levels of 25 defects, was repeated in HSE06 in a cell about twice as large, at one k-point. In gaps over 2 eV the levels moved by 0.3% of the gap on average, the relaxation energies by 1.5% of their mean and the barriers by 5% of theirs. In narrower gaps those were 1.3%, 7% and 27%, the last mostly in a few cases. Cross-sections typically moved under twofold, but at worst by over 10⁵ (in Ge). By the later, fuller set of those repeats, about one in nine distances between the minima, and one in seven Huang–Rhys factors, moved by 10% or more. Searching 26 crossings in all coordinates changed their barriers by about 20% of their mean, and lowered 5 by over 0.1 eV. In a small cell, VASP's HSE06 repeated 172 sums of the two relaxation energies to 0.3% of their mean in the wider gaps, and to 0.5% in the narrower. In one more it ended in another electronic state, and was 55% higher. A barrier that rests on an extended curve is rough. Searching 61 defects again, with three times the random moves, found a lower state at 7 of their 183 stable charges (4%).", "definitions": "Q is the mass-weighted distance along the straight line from the higher charge's minimum (x = 0) to the lower's (x = 1). A charge's relaxation energy is its energy at the other's structure above its own minimum. Its phonon energy is from the cell's curvature along Q about that minimum, and its Huang–Rhys factor counts the phonons in its relaxation. A barrier on the curves is the least classical energy at which the two states meet, with the carrier at its band's edge. Tunnelling or a crossing off the line can make a real activation energy far lower, and a repulsive centre's field adds to it. Marcus's is (released − λ)²/4λ, for the mean relaxation energy λ, where the two are within twofold. A capture is inverted if it releases more than the final charge's relaxation energy. Light's energies are vertical ones, between the level and that band's edge. They're given where they lie in the gap and both charges keep the carrier on the defect, and don't show that it glows. A width is at half height, for a Gaussian. It takes one vibration along the line for all those in the cell, and so is narrower than they would give wherever soft and stiff ones both take part. A cross-section is for direct capture by many phonons alone, into one final structure, and is the coefficient over √(3kT/m), with the density-of-states mass. It leaves out capture through excited or hydrogen-like states, other vibrations, Auger capture and light, so a real one can be far larger. The carrier is taken to be in its band, though many oxides trap holes by themselves. A host's atom between the sites, with an empty site beside it, has sometimes just swung aside by about 1 Å, with its bonds whole. A small v is a vacancy.", "notes_with_values_in_HSE06_unless_they_name_another_method": ["In this host HSE06 traps a hole with no defect, about 0.11 eV from its band's edge. So a defect binds one only by as much as its level is deeper than that.", "Some of these results are doubtful; see the notes after them."], "band_gap_eV": {"HSE06": 5.72, "DD-r²SCAN": 6.58, "HISS": 6.58, "r²SCAN": 4.59}, "level_above_valence_band_eV": {"HSE06": 0.69, "DD-r²SCAN": 1.23, "HISS": 1.28, "r²SCAN": 0.03}, "distance_between_the_minima_u½Å": {"HSE06": 3.26, "DD-r²SCAN": 3.51, "HISS": 3.6, "r²SCAN": 2.66}, "longest_move_of_an_atom_Å": {"HSE06": 0.3, "DD-r²SCAN": 0.38, "HISS": 0.4, "r²SCAN": 0.18}, "part_of_each_relaxation_energy_from_ions_beyond_the_cell_eV": 0.28, "states": [{"charge": 1, "net_spin_μB": 2, "structure_in_HSE06": "One Al lies 0.35 Å from a 7-fold site of Hf, with 6 O at 1.81 to 2.11 Å. One Sn lies on a 7-fold site of Hf, with 6 O at 1.99 to 2.20 Å. Those two atoms are 3.55 Å apart.", "relaxation_is_a_rough_one_from_an_extended_curve_in": "HSE06, DD-r²SCAN, HISS and r²SCAN", "relaxation_energy_eV": {"HSE06": 1.15, "DD-r²SCAN": 1.45, "HISS": 1.69, "r²SCAN": 0.65}, "phonon_energy_meV": {"HSE06": 31, "DD-r²SCAN": 33, "HISS": 35, "r²SCAN": 22}, "Huang_Rhys_factor": {"HSE06": 31.0, "DD-r²SCAN": 38.0, "HISS": 44.0, "r²SCAN": 20.0}}, {"charge": 0, "net_spin_μB": 1, "structure_in_HSE06": "One Al lies on a 7-fold site of Hf, with 6 O at 1.82 to 2.33 Å. One Sn lies on a 7-fold site of Hf, with 6 O at 1.99 to 2.20 Å. Those two atoms are 3.51 Å apart.", "relaxation_energy_eV": {"HSE06": 1.45, "DD-r²SCAN": 1.35, "HISS": 1.69, "r²SCAN": 0.84}, "phonon_energy_meV": {"HSE06": 33, "DD-r²SCAN": 34, "HISS": 34, "r²SCAN": 30}, "Huang_Rhys_factor": {"HSE06": 39.0, "DD-r²SCAN": 35.0, "HISS": 45.0, "r²SCAN": 22.0}}], "electron_capture": {"reaction": "Al_Hf–Sn_Hf(+1) + e⁻ → Al_Hf–Sn_Hf(0)", "centre": "attractive", "energy_released_eV": {"HSE06": 5.03, "DD-r²SCAN": 5.35, "HISS": 5.29, "r²SCAN": 4.55}, "barrier_rests_on_an_extended_curve_in": "HSE06, DD-r²SCAN, HISS and r²SCAN", "barrier_on_the_curves_eV": {"HSE06": "over 2.5", "DD-r²SCAN": "over 2.5", "HISS": "over 2.5", "r²SCAN": "over 2.5"}, "Marcus's_barrier_eV": {"HSE06": "over 2.5", "DD-r²SCAN": "over 2.5", "HISS": 1.92, "r²SCAN": "over 2.5"}, "emitted_light_eV": {"HSE06": 3.58, "DD-r²SCAN": 4.0, "HISS": 3.6, "r²SCAN": 3.72}, "its_width_at_0_K_eV": {"HSE06": 0.51, "HISS": 0.56, "r²SCAN": 0.44}, "doubts_on_the_cross_section": "In HSE06 the capture releases over three times its relaxation energy, where one vibration gives far too little, and other routes usually take over. An attractive centre often captures much faster through its hydrogen-like states.", "direct_multiphonon_cross_section_at_300_K_cm²": {"HSE06": "under 1e-24", "DD-r²SCAN": "under 1e-24", "HISS": "under 1e-24", "r²SCAN": "under 1e-24"}, "in_HSE06": {"coupling_eV_per_u½Å": 0.0062, "coupling_taken_at": "Al_Hf–Sn_Hf(+1)", "Sommerfeld_factor_at_300_K": 10.0}}, "hole_capture": {"reaction": "Al_Hf–Sn_Hf(0) + h⁺ → Al_Hf–Sn_Hf(+1)", "centre": "neutral", "energy_released_eV": {"HSE06": 0.69, "DD-r²SCAN": 1.23, "HISS": 1.28, "r²SCAN": 0.03}, "barrier_rests_on_an_extended_curve_in": "HSE06, DD-r²SCAN, HISS and r²SCAN", "barrier_on_the_curves_eV": {"HSE06": 0.06, "DD-r²SCAN": 0.01, "HISS": 0.03}, "Marcus's_barrier_eV": {"HSE06": 0.07, "DD-r²SCAN": 0.01, "HISS": 0.02, "r²SCAN": 0.17}, "absorbed_light_that_frees_the_carrier_eV": {"HSE06": 2.14, "DD-r²SCAN": 2.58, "HISS": 2.98, "r²SCAN": 0.87}, "doubts_on_the_cross_section": "A value over 1.4e-14 cm² passes what s-wave scattering allows at 300 K, so it only shows that the capture is very fast.", "direct_multiphonon_cross_section_at_300_K_cm²": {"HSE06": 1.3e-14, "DD-r²SCAN": 8.5e-14, "HISS": 4.1e-14, "r²SCAN": 1.7e-16}, "its_range_among_the_hybrids_in_decades": 0.8, "in_HSE06": {"coupling_eV_per_u½Å": 0.054, "coupling_taken_at": "Al_Hf–Sn_Hf(+1)", "Sommerfeld_factor_at_300_K": 1.0, "coefficient_at_300_K_cm³_per_s": 8.6e-08, "cross_section_cm²": {"150 K": 1e-14, "450 K": 1.5e-14}, "its_activation_energy_near_300_K_eV": 0.01}}, "agreement_between_methods": {"the_level_lies": {"in the gap's lower half": "HSE06, DD-r²SCAN, HISS and r²SCAN"}, "the_lower_barrier_on_the_curves_is": {"the hole's": "HSE06, DD-r²SCAN, HISS and r²SCAN"}, "the_electron's_capture_is": {"inverted": "HSE06, DD-r²SCAN, HISS and r²SCAN"}, "the_hole's_capture_is": {"not inverted": "HSE06, DD-r²SCAN, HISS and r²SCAN"}, "range_of_λ_among_the_hybrids_as_percent_of_its_mean": 27}, "atoms_in_HSE06": {"orbital_that_takes_the_carrier": "By Löwdin's projections at x = 0.5 and one k-point, which can make like atoms differ, it has 65% on O10 (mostly p), 7% on O13 (mostly p) and 6% on O3 (mostly p), and 4% on the half of the atoms that is furthest from the defect.", "bonds_and_near_distances_that_change_most_Å_from_+1_to_0": ["O4–Al1 1.955 → 2.327", "O10–Al1 2.107 → 1.888", "Hf2–O10 2.291 → 2.093", "Hf1–O10 2.246 → 2.093", "Hf2–O14 2.200 → 2.315", "Hf2–O15 2.100 → 2.198"], "columns": "atom | place at x = 0, in Å from the defect's middle | move to x = 1, in Å | moments at x = 0 and 1, in μB | Bader charges likewise", "nearest_atoms": ["Al1 | 0.19 1.25 -1.24 | 0.14 -0.24 -0.13 | 0.01 0.01 | 2.59 2.59", "Sn1 | -0.19 -1.25 1.24 | 0.00 -0.01 0.01 | 0.00 0.00 | 2.61 2.60", "O1 | 1.80 2.08 -1.12 | 0.01 -0.03 -0.01 | 0.02 0.00 | -1.46 -1.46", "O2 | -1.28 0.10 -1.05 | -0.01 0.01 0.04 | 0.51 0.54 | -1.14 -1.11", "O3 | 0.78 0.30 0.35 | 0.00 0.00 0.02 | 0.06 0.03 | -1.40 -1.41", "O4 | -0.90 2.53 -0.23 | -0.05 0.05 0.02 | 0.00 0.00 | -1.47 -1.41", "O5 | -0.50 2.31 -2.78 | 0.02 -0.03 -0.01 | 0.00 0.00 | -1.48 -1.47", "O6 | 1.49 -2.30 1.49 | 0.00 -0.01 0.00 | 0.00 0.00 | -1.34 -1.35", "O7 | -0.99 -2.48 -0.21 | 0.00 0.00 0.00 | 0.01 0.01 | -1.38 -1.38", "O8 | 0.49 -0.52 3.07 | 0.00 -0.01 0.01 | 0.00 0.00 | -1.36 -1.36", "O9 | -1.79 -0.12 1.94 | 0.00 0.00 0.01 | 0.01 0.01 | -1.39 -1.39", "O10 | 1.25 -0.30 -2.18 | -0.01 -0.10 -0.03 | 0.81 0.00 | -0.87 -1.46", "O11 | -1.35 -2.75 2.37 | 0.00 0.00 0.00 | 0.00 0.00 | -1.39 -1.40", "O12 | -1.16 -0.22 -3.25 | -0.02 0.01 0.01 | 0.38 0.33 | -1.12 -1.17", "Hf1 | 0.54 -1.21 -4.11 | 0.04 0.06 0.06 | 0.01 0.01 | 2.77 2.77", "O13 | 1.75 0.30 -4.74 | 0.03 0.00 -0.09 | 0.06 0.00 | -1.33 -1.36", "Hf2 | 3.09 -1.63 -1.87 | -0.13 0.07 -0.02 | 0.01 0.00 | 2.77 2.78", "O14 | 4.17 -2.67 -0.26 | -0.01 0.01 0.01 | 0.00 0.00 | -1.40 -1.41", "O15 | 4.59 -2.74 -2.84 | -0.03 0.02 0.00 | 0.00 0.00 | -1.40 -1.41"]}, "curves_in_HSE06": {"columns": "x | Q in u½Å | the cell's energy in eV above its own minimum, of Al_Hf–Sn_Hf(+1) | of Al_Hf–Sn_Hf(0). Brackets mark a point that the curve leaves out, as one charge's electrons are changing their state there or before it, and a dash one that wasn't obtained.", "points": ["-1.17 | -3.83 | 2.666 | –", "-0.92 | -3.00 | 1.452 | –", "-0.65 | -2.11 | 0.639 | –", "-0.35 | -1.16 | 0.173 | (1.596)", "0.00 | 0.00 | 0.000 | 1.166", "0.25 | 0.82 | 0.073 | 0.682", "0.50 | 1.63 | 0.269 | 0.314", "0.75 | 2.45 | 0.532 | 0.082", "1.00 | 3.26 | (0.701) | 0.000", "1.33 | 4.34 | (0.873) | 0.161", "1.63 | 5.32 | (1.316) | 0.625", "1.92 | 6.26 | (2.094) | 1.428", "2.20 | 7.19 | – | 2.632"]}, "host_crystal": {"primitive_cell_Å": ["5.1136 0.0000 -0.0068", "0.0000 5.1816 0.0000", "-0.8647 0.0000 5.2237"], "supercell_matrix": [[-1, 2, -1], [1, 2, 1], [2, -1, -1]], "nearest_image_Å": 12.4, "means_over_directions_in_r²SCAN": {"optical_permittivity": 4.55, "static_permittivity": 17.6, "mean_longitudinal_optical_phonon_meV": 83}, "masses_of_one_band_and_valley_in_HSE06": {"electron": {"density_of_states": 1.6, "harmonic_mean": 1.3}, "hole": {"density_of_states": 3.1, "harmonic_mean": 2.7}}}, "notes_on_the_results": {"notes_with_values_in_HSE06_unless_they_name_another_method": ["The search for starts, in HSE06 or r²SCAN, met a state well under its own lowest Al_Hf–Sn_Hf(+1), at this charge or another, in which the host had rearranged further or another defect had formed. That state wasn't taken as a start.", "This Al_Hf–Sn_Hf(0) lies 0.11 eV above the lowest that was found at that charge, and so is metastable. The level between the two charges' lowest states is at 0.59 eV from the valence band's edge.", "The search for starts, in HSE06 or r²SCAN, met a state well under its own lowest Al_Hf–Sn_Hf(0), at this charge or another, in which the host had rearranged further or another defect had formed. That state wasn't taken as a start.", "In DD-r²SCAN the carrier changes its orbital on the defect between the minima. The curves keep to one orbital, so barriers beyond that change are less sure."]}, "run_times": ["HSE06 relaxation and search for lower electronic states in our DFT code, 4 runs (144 atoms): 42 to 74 s each on one H100.", "HSE06 in our DFT code: both charges' relaxations, the points of both curves, and the searches for lower electronic states (144 atoms): 339 s on one H100.", "HSE06 relaxation of the perfect supercell, and band edges in the primitive cell, in our DFT code (144 atoms): 19 s on one H200.", "HSE06 electron–phonon couplings with the band edges in our DFT code (144 atoms): 122 s on one H100.", "DD-r²SCAN in our DFT code: both charges' relaxations, the points of both curves, and the searches for lower electronic states (144 atoms): 485 s on one H100.", "DD-r²SCAN relaxation of the perfect supercell, and band edges in the primitive cell, in our DFT code (144 atoms): 17 s on one H200.", "HISS in our DFT code: both charges' relaxations, the points of both curves, and the searches for lower electronic states (144 atoms): 466 s on one H100.", "HISS relaxation of the perfect supercell, and band edges in the primitive cell, in our DFT code (144 atoms): 49 s on one H200.", "r²SCAN in our DFT code: both charges' relaxations, the points of both curves, and the searches for lower electronic states (144 atoms): 1,619 s on 32 vCPUs (Intel Xeon 6975P-C).", "r²SCAN relaxation of the perfect supercell, and band edges in the primitive cell, in our DFT code (144 atoms): 20 s on 32 vCPUs (AMD EPYC)."]}